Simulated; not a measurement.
{"formula": "PbSiH2F8", "space_group": "C2/m", "property": "refractive index and optical absorption", "method": {"name": "r²SCAN with spin–orbit coupling, by independent particles, with the shift that would give HSE06's gap without the coupling, and without excitons, local fields or phonons", "program": "dft", "known_error": "In our tests it missed 15 measured gaps of compounds of Tl, Pb or Bi by 0.4 eV on average, mostly too low, and eight refractive indices were 4% too high."}, "notes": ["Each transition is smeared by 0.1 eV, which limits how well an onset is placed.", "Local fields would lower the index and the absorption most for light polarised perpendicular to its chains.", "In our tests on five halides of Tl or Pb, HSE06's gap with the coupling was 0.4 to 1.0 eV narrower than the measured one.", "The remaining notes are on the crystal's structure and ground state.", "Without spin–orbit coupling, the gap in r²SCAN+rVV10 of a halide of Tl or Pb is typically about 10% too narrow.", "With spin–orbit coupling a gap in r²SCAN+rVV10 is usually too narrow, so it needn't be nearer the real one than the gap without."], "values": {"refractive_index_at_long_wavelengths": 1.53, "electronic_permittivity": 2.35, "refractive_index_at_589_nm": 1.55, "refractive_index_at_589_nm_by_polarisation": {"nearly perpendicular to the bc plane": 1.52, "along b": 1.52, "at 3° from c": 1.6}, "birefringence_at_long_wavelengths": 0.08, "birefringence_at_589_nm": 0.082, "abbe_number": 52, "onset_of_direct_absorption_at_1_per_μm_eV": 6.03, "onset_above_band_gap_eV": 0.14, "onset_of_direct_absorption_at_10_per_μm_eV": 6.19, "direct_absorption_at_589_nm_per_μm": 0, "efficiency_of_an_ideal_solar_cell_0.5_μm_thick_by_direct_absorption_percent": 0.0}, "structure": {"cell": {"a": 8.26, "b": 5.081, "c": 6.791, "beta": 103.78}, "sites": [["Pb", "2a", 0, 0, 0], ["Si", "2c", 0, 0, 0.5], ["H", "4i", 0.2825, 0, 0.7613], ["F", "4i", 0.2116, 0, 0.5589], ["F", "4i", 0.315, 0, 0.9147], ["F", "8j", -0.0034, 0.2315, 0.3203]], "relaxed_in": "r²SCAN+rVV10", "starting_structure": "a calculated one from the Alexandria database"}, "ground_state": {"method": "r²SCAN+rVV10", "program": "dft", "energy_above_hull_meV_per_atom": 71, "magnetic_order": "none"}, "notes_on_the_results": {"notes": ["Every transition is moved up by 1.02 eV, which without the coupling would make the least direct gap 6.55 eV, as in HSE06. The coupling narrows r²SCAN's least direct gap by 0.52 eV, to 5.01 eV, which the shift makes 6.03 eV. It narrows r²SCAN's band gap by 0.50 eV, and the same change turns the 6.39 eV in HSE06 into 5.90 eV.", "The polarisations' onsets lie close together: their spread, from where one reaches 1 per μm to where all do, is 0.03 eV.", "Up to 13 eV, the mean ε₂, smoothed by 0.1 eV, has 5 peaks, of which the lowest in energy and the most prominent are 1.3 at 6.5 eV, 2.2 at 8.4 eV, 2.3 at 9.6 eV and 2.1 at 10.5 eV.", "Without the coupling, by the same functional and shift, absorption would reach 1 per μm at 6.56 eV, which is 0.17 eV above its band gap of 6.39 eV; the spread between polarisations would be 0.59 eV; the index at 589 nm would be 1.53; the Abbe number would be 61.2; a film's efficiency would be 0.0%."]}, "run_times": {"this_property": ["r²SCAN single point, 2 runs (12 atoms): 9 s (75 k-points) and 15 s (288 k-points) on 4 vCPUs (Intel Xeon).", "r²SCAN single point with band energies (12 atoms, 75 k-points, bands at 150 k-points): 6 s on 16 vCPUs (Intel Xeon).", "r²SCAN single point with band energies, 2 runs (12 atoms, 75 k-points): 8 s (bands at 11 k-points) and 11 s (bands at 56 k-points) on 4 vCPUs (Intel Xeon).", "HSE06 single point with band energies (12 atoms, 48 k-points, bands at 5 k-points): 15 s on 16 vCPUs (Intel Xeon).", "r²SCAN+SOC single point with band energies (12 atoms, 75 k-points, with a search for the band edges over many further k-points): 9 s on 16 vCPUs (Intel Xeon).", "r²SCAN+SOC single point with independent-particle optics (12 atoms, 180 k-points, 4,860-point k-mesh for the optics, 146 bands): 11 min on 16 vCPUs (Intel Xeon).", "r²SCAN single point with independent-particle optics (12 atoms, 180 k-points, 4,860-point k-mesh for the optics, 73 bands): 39 s on 16 vCPUs (AMD EPYC).", "r²SCAN single point with independent-particle optics (12 atoms, 128 k-points, 32-point k-mesh for the optics, 73 bands, k·p interpolation between the k-points): 58 s on 4 vCPUs (Intel Xeon).", "Together these used 3.4 vCPU-hours."]}}